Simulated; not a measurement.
{"formula": "Sc4AuCSb", "space_group": "Cmcm", "property": "electric field gradients and quadrupole couplings", "method": {"name": "r²SCAN", "program": "dft", "known_error": "These runs use's own PAW data, which differ from the ground state's."}, "notes": ["The gradients are for atoms at rest. Vzz is the tensor's principal value of largest size. A coupling is the size of eQVzz/h, for the isotope's tabulated quadrupole moment Q (Stone, IAEA, INDC(NDS)-0833, 2021). A site's number counts its element's sites in the structure's order.", "Spin–orbit coupling is left out, which can move the gradients at and beside Au and Sb. In our tests it moved some heavy elements' by next to nothing, and Bi's in Bi₂Se₃ by over half."], "caution": "Some of these results are doubtful; see the notes after them.", "structure": {"cell": {"a": 6.32, "b": 14.214, "c": 6.273}, "sites": [["Sc", "4c", 0, 0.0803, 0.25], ["Sc", "4c", 0, 0.4054, 0.25], ["Sc", "8d", 0.25, 0.25, 0], ["Au", "4c", 0, 0.8848, 0.25], ["C", "4c", 0, 0.2478, 0.25], ["Sb", "4c", 0, 0.6087, 0.25]], "relaxed_in": "r²SCAN", "starting_structure": "a calculated one from the Alexandria database"}, "values": {"sites": {"Sc1": {"Vzz_1e21_V_per_m2": -4.49, "asymmetry": 0.69, "isotope": "45Sc", "quadrupole_coupling_size_MHz": 23.9, "highest_NQR_line_MHz": 4.86}, "Sc2": {"Vzz_1e21_V_per_m2": -6.13, "asymmetry": 0.63, "isotope": "45Sc", "quadrupole_coupling_size_MHz": 32.6, "highest_NQR_line_MHz": 6.7}, "Sc3": {"Vzz_1e21_V_per_m2": -11.0, "asymmetry": 0.15, "isotope": "45Sc", "quadrupole_coupling_size_MHz": 58.5, "highest_NQR_line_MHz": 12.5}, "Au": {"Vzz_1e21_V_per_m2": 38.3, "asymmetry": 0.39, "Vzz_axis": "along b (towards a neighbouring Sc)", "isotope": "197Au", "quadrupole_coupling_size_MHz": 506, "highest_NQR_line_MHz": 260}, "C": {"Vzz_1e21_V_per_m2": 0.6, "asymmetry": 0.45}, "Sb": {"Vzz_1e21_V_per_m2": -8.17, "asymmetry": 0.03, "isotope": "121Sb", "quadrupole_coupling_size_MHz": 107, "highest_NQR_line_MHz": 32.2}}}, "ground_state": {"method": "r²SCAN", "program": "dft", "energy_above_hull_meV_per_atom": 35, "magnetic_order": "none"}, "notes_on_the_results": {"notes": ["By Löwdin's projections in the DFT code, Au's d orbitals hold 9.60 electrons, and dxy + dx²−y² − (dxz + dyz)/2 − dz² is +0.02, with z along the axis of Vzz. These counts move charge from anions to cations, so they compare only between sites with like neighbours, and to about 0.03 electron. A positive imbalance makes Vzz more positive, but uneven p orbitals, which aren't counted, often outweigh it.", "The gradient at Au is less sure than the known error says. Those of linear gold(I) were 11 to 38% too small, and those of square-planar gold(III) up to 1.9 mm/s off, most of all where the measured one is near zero.", "At Sc1, Sc2, Sc3, C and Sb, a coarser mesh of k-points may change the gradient by up to a quarter, or by 0.04 × 10²¹ V/m² where it is small."]}, "run_times": {"this_property": ["r²SCAN single point with electric field gradients (14 atoms, 720 k-points): 1.7 min on 4 vCPUs (Intel Xeon).", "r²SCAN single point with electric field gradients on a coarser k-mesh as a check (14 atoms, 320 k-points): 29 s on 4 vCPUs (Intel Xeon).", "r²SCAN single point (14 atoms, 320 k-points): 21 s on 16 vCPUs (AMD EPYC).", "Together these used 14 vCPU-minutes."]}}